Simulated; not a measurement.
{"property": "core-level binding energies and their shifts (XPS)", "surface": "bare cubic TaN(100), distorted", "species": "HI (hydrogen iodide), after a reaction on the surface. It is split into I (bonded to the surface's Ta) and H (bonded to the surface's Ta). Within the adsorbate 1 I–H bond opened.", "series": ["Core levels of the products of the adsorption of the hydrogen halides on bare cubic TaN(100), distorted, changing the halogen"], "slab": "The slab was cut from the bulk crystal, with 3 atomic layers. The lowest is held at the bulk's places. The best arrangements from annealing with the learned potential PET-MAD-S were at most 0.01 eV lower in DFT. Here its cell has 48 Ta, 48 N, I and H in all, on 1.54 nm², which makes 0.65 of the added species per nm². Real cubic TaN has vacancies. This perfect, thin slab distorts, which lifts one top N in four and lowers the energy by about 0.17 eV for each top Ta. That pattern is this cell's, not a measured one, and an adsorbate can change it. The clean face is metastable, as a rearranged form of a slab of 64 atoms lies about 0.9 eV lower in r²SCAN+rVV10.", "definition": "A binding energy is the energy that takes one electron out of that atom's core shell, with the other electrons relaxed and the nuclei held, as in the main line of an X-ray photoelectron spectrum (XPS). It counts from the Fermi level. For a shift from a gas, the clean face's work function is added. A shift is this line less the other, so that a positive one is a higher binding energy. Its initial-state part is the change in the depth of the shell's Kohn–Sham level without a hole, and its final-state part is the rest, which is negative where the hole is better screened. Satellites, multiplets and vibrations are left out.", "method": "Plane-wave PAW DFT in VASP 6.6.1, in r²SCAN, RPBE and PBEsol, all on that one structure, with a cutoff of 450 eV, real-space projectors, Gaussian smearing of 0.15 eV, a Γ-centred 3×3 mesh, and the Coulomb kernel cut off across the vacuum. The PAW files are Ta_pv, N_GW, I and H. Each energy is the difference of two self-consistent total energies, with and without the hole (ΔSCF). The hole is spherical and has no spin, and the rest of the core is frozen. The runs have no spin. The electron goes to the Fermi level. Our own classical correction, for a charge and its mirror image with the calculated dipole, takes out the repulsion of the hole's periodic images. Charges are Bader's, from critic2, and count the hole's own. They're only a rough guide to a shift, since a hole makes its atom's basin swell, and the border between two atoms of one element moves easily. So a species' gain of Bader electrons overstates what the hole draws from the slab, most of all where its atom is bonded to the surface. A bond here is a distance within about 0.4 Å of the sum of two covalent radii.", "scale": "The calculation gives only differences, so each functional is made to match one measured line of each element, which no shift depends on: I 3d5/2 at 627.56 eV in HI gas (as given by Beach, 1985); Ta 4f7/2 at 21.6 eV from the Fermi level in tantalum (as given by the X-Ray Data Booklet); N 1s at 405.52 eV in NH3 gas (as given by Jana and Herbert, 2023).", "known_errors": "Our lab check was on faces of metals, clean and with atoms or small molecules. r²SCAN missed 19 measured shifts of the substrate's own top atoms by 0.07 eV on average, or 20% of their mean size (RPBE by 0.06 eV and PBEsol by 0.06 eV), and by 0.1 at most, and had the right sign in 15 of the 15 of 0.2 eV or more. It missed 34 binding energies by 0.20 eV on average, or 0.05% (RPBE by 0.26 eV and PBEsol by 0.27 eV), and by 0.7 at most. In a change of those from one species or surface to another it missed by 0.29 eV, or 23% of the changes' mean size. That met our own marks. It had no case like this one, with such a species on this sort of substrate, so these values' errors may be larger. The scale of Ta is set in a metallic crystal, and carries over to other materials less well. On such scales r²SCAN's binding energies of gases were off from measurements by -0.1 to +0.1 eV for Sn, -1.2 to -0.3 eV for Ti, -1.1 to -0.3 eV for Cr, +0.3 to +0.4 eV for Fe and +0.2 to +0.9 eV for Co (at most 0.3%), and no other element was tested. A distance between such a line and another element's has that error too, and shifts between like compounds should be surer. On the molecules by which we chose the PAW files, r²SCAN's shifts differed on average from those of all-electron PySCF, whose whole core relaxes, by 0.05 eV for I (1%; 3 molecules; 0.32 eV in the final-state part alone), 0.19 eV for Ta (6%; 3 molecules; 0.07 eV in the final-state part alone) and 0.04 eV for N (1%; 8 molecules; 0.02 eV in the final-state part alone). In tests on Al, Cu or Ru, a line moved by 0.02 eV on average and 0.07 at most with the holes twice as far apart, at the same coverage (6 holes, in PBEsol); by 0.01 eV on average and 0.02 at most with a finer k-mesh (6 holes, in PBEsol); by 0.04 eV on average and 0.14 at most with a cutoff of 600 eV and exact projectors (6 holes, in r²SCAN). At the top of a tall species the holes' distance moved one by 0.11 eV. No thicker slab of a metal was tested. No shift of a surface species from a free molecule was checked against measurements, and such a one also has the error of the face's vacuum level. The lines are for this coverage, and include the field of the species in the other cells. In three PBEsol tests outside metals, a quarter of the coverage moved a line by 0.14 to 0.37 eV, or 14 to 27% of the species' change to the vacuum level. A line also depends on its structure: bonds 0.02 Å shorter moved one molecule's Hf 4f by 0.22 eV.", "substrate": {"about": "Its own lines are of a hole in a supercell of 128 atoms of the bulk crystal, at the slab's calculated lattice. The scales' crystals have lattices of their own, so even a pure metal's line can differ a little from the one that sets its scale.", "doubt": "Ta's levels in the clean slab's middle lie 0.8 eV higher than the bulk's, from the Fermi level in r²SCAN. So the slab is probably too thin, or too distorted, and its lines and shifts may be off by as much.", "binding_energy_eV": {"Ta 4f7/2": {"r²SCAN": 24.02, "RPBE": 23.92, "PBEsol": 23.89}, "N 1s": {"r²SCAN": 398.42, "RPBE": 398.45, "PBEsol": 398.64}}, "clean_face's_work_function_eV": {"r²SCAN": 3.28, "RPBE": 3.18, "PBEsol": 3.49}, "work_function_with_the_species_in_r²SCAN_eV": 3.84}, "lines": [{"line": "I 3d5/2", "atom": "I1", "which_is": "I, bonded to 2 Ta of the surface", "atoms_like_it_with_itself": 1, "bond_lengths_ang": {"surface Ta": [2.97, 3.01]}, "height_over_the_clean_face's_outermost_heavy_atom_ang": 2.1, "binding_energy_eV": {"r²SCAN": 619.81, "RPBE": 619.88, "PBEsol": 619.81}, "shifts": [{"from": "free HI's I bonded to H", "eV": {"r²SCAN": -4.47, "RPBE": -4.5, "PBEsol": -4.26}, "initial-state_part_in_r²SCAN_eV": -1.3, "final-state_part_in_r²SCAN_eV": -3.17}], "in_r²SCAN": {"bader_charge_without_and_with_the_hole_e": [-0.55, 0.0], "species'_gain_of_bader_electrons_with_the_hole": 0.45, "correction_for_the_hole's_images_already_included_eV": -0.03}}, {"line": "Ta 4f7/2", "atom": "Ta2", "which_is": "surface Ta bonded to 5 N, and to I of the species", "atoms_like_it_with_itself": 2, "bond_lengths_ang": {"N": [2.17, 2.22, 2.24, 2.24, 2.38], "species I": [2.97]}, "height_over_the_clean_face's_outermost_heavy_atom_ang": -0.6, "binding_energy_eV": {"r²SCAN": 23.81, "RPBE": 23.67, "PBEsol": 23.65}, "shifts": [{"from": "the substrate's own line", "eV": {"r²SCAN": -0.21, "RPBE": -0.24, "PBEsol": -0.24}, "initial-state_part_in_r²SCAN_eV": -0.31, "final-state_part_in_r²SCAN_eV": 0.1}], "in_r²SCAN": {"bader_charge_without_and_with_the_hole_e": [1.79, 1.3], "correction_for_the_hole's_images_already_included_eV": 0.0}}, {"line": "Ta 4f7/2", "atom": "Ta3", "which_is": "surface Ta bonded to H and 5 N", "atoms_like_it_with_itself": 1, "bond_lengths_ang": {"H": [1.78], "N": [2.11, 2.2, 2.21, 2.28, 2.36]}, "height_over_the_clean_face's_outermost_heavy_atom_ang": -0.5, "binding_energy_eV": {"r²SCAN": 23.85, "RPBE": 23.66, "PBEsol": 23.59}, "shifts": [{"from": "the substrate's own line", "eV": {"r²SCAN": -0.17, "RPBE": -0.26, "PBEsol": -0.31}, "initial-state_part_in_r²SCAN_eV": -0.34, "final-state_part_in_r²SCAN_eV": 0.17}], "in_r²SCAN": {"bader_charge_without_and_with_the_hole_e": [2.02, 1.48], "correction_for_the_hole's_images_already_included_eV": 0.0}}], "agreement_of_the_functionals": {"shifts_whose_sign_they_agree_on": 3, "shifts_whose_sign_they_disagree_on": 0, "their_mean_span": "0.14 eV, or 9% of the shifts' mean size"}, "clean_face's_top_atoms'_binding_energies_in_r²SCAN_eV": ["Ta bonded to 5 N, 0.7 Å deep: 23.85"], "structure": {"about": "In Å, with z along the outward normal. The atoms with lines are numbered, and the rest of the species and the slab's nearest atoms follow.", "cell_ang": [[12.409, 0.0, 0.0], [0.0, 12.409, 0.0], [0.0, 0.0, 17.0]], "atoms": ["I1 0.00 0.00 0.00", "Ta2 0.21 -1.34 -2.65", "Ta3 3.24 1.65 -2.60", "H 3.33 1.77 -0.83", "N 1.90 0.03 -2.48", "N 1.63 3.15 -2.46", "N 4.81 3.21 -2.59", "N -1.51 0.06 -2.75", "N 0.14 -1.67 -4.86", "N 1.64 -3.05 -2.42", "N 4.85 0.05 -2.64", "N 3.20 1.41 -4.95", "N -1.44 -3.05 -2.62", "Ta 0.22 1.43 -2.64", "Ta 1.51 0.08 -4.67", "Ta 1.83 3.14 -4.75", "Ta 4.57 3.12 -4.81", "Ta 3.21 -1.60 -2.79", "Ta -1.27 0.05 -4.88", "Ta 3.12 4.78 -2.76", "Ta 1.83 -3.04 -4.75", "Ta 4.95 0.08 -4.82", "Ta 6.47 1.69 -2.77", "Ta -1.55 -3.04 -4.86", "Ta -3.09 -1.60 -2.76", "Ta 0.26 -4.72 -2.73"]}, "run_times": ["the ground state of a slab in VASP, in PBEsol and then RPBE and then r²SCAN (98 atoms): 2,485 s on 16 vCPUs (AMD EPYC).", "a core hole of a slab in VASP, in PBEsol and then RPBE and then r²SCAN, 3 runs (98 atoms): 2,537 to 2,791 s each on 16 vCPUs (AMD EPYC, Intel Xeon)."]}